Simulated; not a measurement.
{"formula": "LaTiO3", "space_group": "R-3c", "property": "effective masses", "method": {"name": "r²SCAN+U without spin–orbit coupling or phonons, as the bare bands' conductivity masses, averaged over each edge's carriers at 300 K", "program": "The DFT code and BoltzTraP2 26.3.1"}, "notes": ["A carrier's mass is the harmonic mean over directions.", "The distance to the next band is the least at one k-point, among the states within 0.1 eV of the edge.", "The moments are held in their order, which a real crystal may have lost at 300 K. Another order, even of nearly the same energy, can halve or double a heavy mass.", "These masses can depend strongly on the U, and with the same U two codes differed by a quarter in one of our tests. Real carriers in such a crystal may hop as small polarons, which are left out.", "Coordinates of k are in the reciprocal axes of the conventional cell.", "The remaining notes are on the crystal's structure and ground state.", "r²SCAN+U can choose the wrong magnetic order, or give one to a crystal that really has none.", "A U can give moments to a compound with one d electron that really has none, as it does the metal SrVO₃, and VO₂, whose ions really pair."], "caution": "Some of these results are doubtful; see the notes after them.", "structure": {"cell": {"a": 5.749, "c": 13.13}, "sites": [["La", "6a", 0, 0, 0.25], ["Ti", "6b", 0, 0, 0], ["O", "18e", 0.4184, 0, 0.25]], "relaxed_in": "r²SCAN+U (U = 1.4 eV on Ti)", "starting_structure": "a calculated one from the Open Quantum Materials Database"}, "values": {"electron_mass_mₑ": 1.6, "electron_masses_by_direction_mₑ": {"in the ab plane": 1.6, "along c": 1.6}, "electron_density_of_states_mass_mₑ": 2.4, "effective_density_of_conduction_states_at_300_K_per_cm3": 9.3e+19, "conduction_bottom_at": "Γ", "distance_to_the_next_conduction_band_of_its_spin_eV": 0.0, "hole_mass_mₑ": 5.9, "hole_masses_by_direction_mₑ": {"in the ab plane": 15, "along c": 2.6}, "hole_density_of_states_mass_mₑ": 11, "effective_density_of_valence_states_at_300_K_per_cm3": 9.3e+20, "valence_top_at": "zone-boundary point k = (0, 0, 1.5)", "distance_to_the_next_valence_band_of_its_spin_eV": "over 3"}, "ground_state": {"method": "r²SCAN+U", "program": "dft", "energy_above_hull_meV_per_atom": 11, "magnetic_order": "antiferromagnetic"}, "notes_on_the_results": {"notes": ["Two bands of one spin meet at the conduction bottom.", "Holes, whose edge lies at the zone-boundary point k = (0, 0, 1.5): 15.3 mₑ in the ab plane and 2.65 along c, with a harmonic mean of 5.90. Their density-of-states mass, with all bands and valleys, is 11.1 mₑ. At the edge's own wavevector, the next band of its spin lies 4.07 eV lower. Among the states within 0.1 eV of the edge, that vertical distance falls to about 3.09 eV.", "The gap of these bands, 1.11 eV, is well under HSE06's, 1.95, but HSE06 can overstate the gaps of such compounds, so either may be the nearer.", "The remaining notes are on the crystal's structure and ground state.", "The crystal lies 11 meV per atom above another structure of this formula, a measured one (COD 1532652) in space group Pnma."], "on_the_method": {"known_error": "We have no test on magnets or on bands as narrow as its holes', whose masses depend strongly on the functional and the U, and whose real carriers often hop as small polarons."}}, "run_times": {"this_property": ["r²SCAN+U single point with band energies, 5 runs (10 atoms, 432 k-points, spin-polarised): from 13 s (bands at 83 k-points) to 20 s (bands at 306 k-points) on 16 vCPUs (AMD EPYC), summing to 84 s.", "BoltzTraP2, band interpolation and Boltzmann transport (10 atoms, 6 bands, 411 irreducible k-points): 10 s on 4 vCPUs (Intel Xeon).", "Together these used 23 vCPU-minutes."]}}